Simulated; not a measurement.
{"formula": "C18H12Lu2O14", "space_group": "P-1", "property": "spin–orbit splittings at the band edges", "method": {"name": "r²SCAN with spin–orbit coupling", "program": "dft", "known_error": "In our tests on 11 semiconductors with no atom heavier than tellurium, r²SCAN's split-off energies were typically 5% under the measured ones (in Carrier and Wei, arXiv:cond-mat/0403409), while its gaps are usually too narrow, and its spin splittings have had only one test against measurement (Sakano et al., arXiv:1205.3005)."}, "notes": ["The bands, and so the gap, were made self-consistent with spin–orbit coupling, with no atom moved.", "The crystal has an inversion, which with time reversal keeps every level twofold, so no band's spins are split.", "r²SCAN puts lutetium's filled 4f level too high, so it may form the valence top here or mix into it, where a real crystal's doesn't.", "Coordinates of k are in the reciprocal axes of the conventional cell.", "The remaining notes are on the crystal's structure and ground state.", "The gap in r²SCAN+rVV10 is typically 20 to 30% too narrow, by our tests."], "structure": {"cell": {"a": 6.957, "b": 7.426, "c": 10.077, "alpha": 74.88, "beta": 71.67, "gamma": 87.99}, "sites": [["Lu", "2i", 0.1886, 0.2836, 0.4863], ["H", "2i", 0.228, 0.4101, 0.1489], ["H", "2i", 0.182, 0.8046, 0.0889], ["H", "2i", 0.3398, 0.3887, 0.8959], ["H", "2i", 0.276, 0.6606, 0.332], ["H", "2i", 0.4314, 0.8085, 0.8497], ["H", "2i", 0.4937, 0.5859, 0.333], ["C", "2i", 0.0639, 0.4905, 0.8565], ["C", "2i", 0.126, 0.4659, 0.7077], ["C", "2i", 0.1281, 0.4477, 0.0839], ["C", "2i", 0.1913, 0.4373, 0.9415], ["C", "2i", 0.212, 0.9886, 0.2794], ["C", "2i", 0.3222, 0.8888, 0.0496], ["C", "2i", 0.3602, 0.997, 0.1339], ["C", "2i", 0.4176, 0.9285, 0.5575], ["C", "2i", 0.4613, 0.8909, 0.9161], ["O", "2i", 0.0317, 0.5374, 0.6193], ["O", "2i", 0.1117, 0.8344, 0.3485], ["O", "2i", 0.198, 0.1291, 0.3273], ["O", "2i", 0.2471, 0.9887, 0.6062], ["O", "2i", 0.2672, 0.357, 0.6723], ["O", "2i", 0.3583, 0.5502, 0.3346], ["O", "2i", 0.4707, 0.7638, 0.5921]], "relaxed_in": "r²SCAN+rVV10", "starting_structure": "a measured one from the Crystallography Open Database"}, "values": {"r²SCAN_gap_without_the_coupling_eV": 3.3, "r²SCAN_gap_with_the_coupling_eV": 3.29, "valence_top_at": "near k = (−0.25, 0.33, 0.08)", "conduction_bottom_at": "zone-boundary point k = (0.5, −0.5, 0)", "valence_spin_splitting_meV": 0, "valence_spin_splitting_coefficient_α_eV_Å": 0, "conduction_spin_splitting_meV": 0, "conduction_spin_splitting_coefficient_α_eV_Å": 0}, "ground_state": {"method": "r²SCAN+rVV10", "program": "dft", "energy_above_hull_meV_per_atom": 130, "magnetic_order": "none"}, "notes_on_the_results": {"notes": ["Without the coupling, neither edge is a threefold level that lies clear of the other bands, so no split-off energy is given."]}, "run_times": {"this_property": ["r²SCAN single point, 2 runs (46 atoms): 8 s (24 k-points) and 24 s (100 k-points) on 16 vCPUs (AMD EPYC).", "r²SCAN single point with band energies, 3 runs (46 atoms, 24 k-points): from 16 s (bands at 15 k-points) to 28 s (bands at 108 k-points) on 16 vCPUs, summing to 61 s.", "r²SCAN+SOC single point with band energies (46 atoms, 24 k-points, with a search for the band edges over many further k-points): 38 s on 16 vCPUs (AMD EPYC).", "Together these used 35 vCPU-minutes."]}}